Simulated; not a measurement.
{"formula": "GeAsS", "space_group": "Pnna", "property": "point defect", "of": {"defect": "Br on S's site"}, "method": {"name": "HSE06 supercell at one k-point, with the atoms held where r²SCAN+rVV10 left them after a search in PBEsol, and corrected for its size", "program": "VASP 6.6.1, with our DFT code for the band gap and the permittivities, and pydefect 0.10.1 for the correction", "known_error": "Twenty donors' levels were 0.13 eV from measured ones on average, but the eight deeper than 0.1 eV were 0.3 off and the worst 1.2."}, "notes": ["Charges from +1 to −1 were calculated, in a supercell of 48 atoms whose images lie 10.0 Å apart. There, at one mean-value k-point, away from Γ, VASP relaxed ten defect structures with PBEsol, and then, with r²SCAN+rVV10, the best at each charge that the defect held. A relaxation stops, often at its first step in the second functional, once it is predicted to gain under 4 meV more in the first or 8 meV in the second, and that gain is counted. One that runs out of steps may have up to 50 meV left. The size correction (after Kumagai and Oba) uses a static permittivity of 6.8 to 12.2 by axis.", "Only the nearest neighbours are listed, so longer bonds may be left out.", "The remaining notes are on the crystal's structure and ground state.", "The gap in r²SCAN+rVV10 is typically 20 to 30% too narrow, by our tests."], "caution": "Some of these results are doubtful; see the notes after them.", "structure": {"cell": {"a": 4.981, "b": 10.004, "c": 11.635}, "sites": [["Ge", "4c", 0.25, 0, 0.2373], ["Ge", "4d", 0.6909, 0.25, 0.25], ["As", "8e", 0.0814, 0.5897, 0.8751], ["S", "8e", 0.0743, 0.651, 0.3811]], "relaxed_in": "r²SCAN+rVV10", "starting_structure": "a guess, made by putting other elements into another crystal's structure, and relaxing or resizing it with learned potentials"}, "values": {"host_band_gap_eV": 2.59, "stable_charges": [1, -1], "further_charges_may_be_stable": true, "transition_levels": [{"charges": "+1/-1", "above_valence_band_eV": 1.77, "below_conduction_band_eV": 0.81}]}, "ground_state": {"method": "r²SCAN+rVV10", "program": "our DFT code", "energy_above_hull_meV_per_atom": 0, "magnetic_order": "none"}, "notes_on_the_results": {"notes": ["VASP then ran HSE06 on three of the defect's structures and on the perfect cell, with the atoms held. Those are the states that were stable in r²SCAN or might become so, and the hybrid hasn't tested any other charge. The valence-band top is the perfect cell's highest level, moved by r²SCAN's step from its k-point to the true top, and the gap of 2.6 eV is HSE06's by our DFT code.", "As the Fermi level rises through the gap, the defect's charge goes from +1 to −1. (+1/−1) lies 1.77 eV above the valence-band top and 0.81 eV below the conduction-band bottom. It takes more than one electron at once, but there the charge 0 lies 0.08 eV higher, so near that a negative U isn't shown.", "Counting from the valence-band top, the study from r²SCAN+rVV10's energies, in the same gap, has (+1/−1) at 1.66 eV.", "At a charge of +1, it has 2 Ge at 2.45 to 2.55 Å, where S had 2 Ge at 2.24 Å. At a charge of −1, it has 1 Ge at 2.35 Å, where S had 2 Ge at 2.24 Å (of which 1 Ge is now 4.01 Å away), and one Ge atom has moved 1.7 Å away from the defect's site.", "HSE06 often makes so wide a gap too narrow, by a few tenths of an eV or, in the widest, by over 2 eV, so levels may lie further from one edge or both than is given, and one just inside the true gap may be missed."]}, "run_times": {"this_property": ["Our DFT code, r²SCAN single point (24 atoms, 16 k-points): 14 s on 4 vCPUs (AMD EPYC).", "Our DFT code, r²SCAN single point (24 atoms, 72 k-points): 11 s on 16 vCPUs (AMD EPYC).", "Our DFT code, r²SCAN single point with band energies, 3 runs (24 atoms, 16 k-points): from 9 s (bands at 20 k-points) to 19 s (bands at 53 k-points) on 16 vCPUs (AMD EPYC), summing to 42 s.", "Our DFT code, r²SCAN single point with band energies, 2 runs (24 atoms): 21 s (16 k-points, bands at 10 k-points) and 26 s (32 k-points, bands at 4 k-points) on 4 vCPUs (AMD EPYC).", "Our DFT code, HSE06 single point with band energies (24 atoms, 20 k-points, bands at 5 k-points): 3.6 min on 32 vCPUs (AMD EPYC).", "Our DFT code, r²SCAN DFPT Γ-point phonons, permittivity and Born charges with their ground state (24 atoms, 36 k-points, further k-points of its own for the field's response): 3.0 min on 16 vCPUs (AMD EPYC).", "pydefect, finite-size charge corrections, 11 runs: 2 to 3 s each on 4 vCPUs (AMD EPYC), summing to 24 s.", "Its runs, timed or not, include those on the perfect crystal, and the semilocal search for the defect's structures."]}}